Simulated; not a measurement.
{"formula": "RbAcS2", "space_group": "R-3m", "property": "electric field gradients and quadrupole couplings", "method": {"name": "r²SCAN+rVV10", "program": "dft", "known_error": "In our tests on 74 crystals, 83 quadrupole couplings of various elements lay typically 10% from the measured ones, and within 25% four times in five, though small ones can be far off."}, "notes": ["The gradients are for atoms at rest. Vzz is the tensor's principal value of largest size. A coupling is the size of eQVzz/h, for the isotope's tabulated quadrupole moment Q (Stone, IAEA, INDC(NDS)-0833, 2021).", "We haven't compared a gradient at Ac with measurement, so the known error doesn't cover it.", "The values leave out spin–orbit coupling.", "The remaining notes are on the crystal's structure and ground state.", "The gap in r²SCAN+rVV10 is typically 20 to 30% too narrow, by our tests."], "structure": {"cell": {"a": 4.436, "c": 22.874}, "sites": [["Rb", "3a", 0, 0, 0], ["Ac", "3b", 0, 0, 0.5], ["S", "6c", 0, 0, 0.2357]], "relaxed_in": "r²SCAN+rVV10", "starting_structure": "a calculated one from the Alexandria database"}, "values": {"sites": {"Rb": {"Vzz_1e21_V_per_m2": -3.26, "asymmetry": 0.0, "Vzz_axis": "along c", "isotope": "87Rb", "quadrupole_coupling_size_MHz": 10.5, "highest_NQR_line_MHz": 5.27}, "Ac": {"Vzz_1e21_V_per_m2": 14.7, "asymmetry": 0.0}, "S": {"Vzz_1e21_V_per_m2": 0.22, "asymmetry": 0.0, "isotope": "33S", "quadrupole_coupling_size_MHz": 0.37, "highest_NQR_line_MHz": 0.185}}}, "ground_state": {"method": "r²SCAN+rVV10", "program": "dft", "energy_above_hull_meV_per_atom": 0, "magnetic_order": "none"}, "run_times": {"this_property": ["r²SCAN+rVV10 single point with electric field gradients (4 atoms, 338 k-points): 17 s on 4 vCPUs (Intel Xeon)."]}}